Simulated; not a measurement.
{"formula": "Al3O3N", "space_group": "Pnma", "property": "large polarons", "method": {"name": "r²SCAN, by Fröhlich's model and Feynman's solution of it, from the band masses, the Born charges and the vibrations at Γ", "program": "dft", "known_error": "In our tests on six simple semiconductors and halides, the electrons' coupling lay within 20% of the value that follows from measurements in five (listed by Devreese, arXiv:cond-mat/0004497) and was half of it in CuCl (whose measured phonon we took from memory), and holes, edges of d or f bands and compounds of Pb, Bi or Po weren't tested."}, "notes": ["Masses are in electron masses, at the polar phonons' energy from each band edge, and α is the Fröhlich coupling. The model leaves out short-range forces, which can trap a carrier whatever its α.", "The remaining notes are on the crystal's structure and ground state.", "The gap in r²SCAN is typically 20 to 30% too narrow, by our tests."], "structure": {"cell": {"a": 5.66, "b": 5.613, "c": 7.995}, "sites": [["Al", "4a", 0, 0, 0], ["Al", "4c", 0.007, 0.25, 0.3822], ["Al", "4c", 0.2499, 0.25, 0.7429], ["O", "4c", 0.2405, 0.25, 0.9876], ["O", "8d", 0.0017, 0.0134, 0.7539], ["N", "4c", 0.2729, 0.25, 0.5083]], "relaxed_in": "r²SCAN", "starting_structure": "a calculated one from the Alexandria database"}, "values": {"electron_frohlich_coupling": 1.38, "electron_polaron_binding_meV": 146, "electron_polaron_mass_m_e": 0.51, "hole_frohlich_coupling": 3.36, "hole_polaron_binding_meV": 367, "hole_polaron_mass_m_e": 5.0, "mean_longitudinal_polar_phonon_meV": 104}, "ground_state": {"method": "r²SCAN", "program": "dft", "energy_above_hull_meV_per_atom": 54, "magnetic_order": "none"}, "notes_on_the_results": {"notes": ["ε∞ is 3.38 and ε₀ is 9.79, and 1/ε∞ − 1/ε₀, as a mean over directions, is 0.194. The longitudinal polar modes that screen most lie between 74 and 121 meV.", "Electrons, at Γ: the conductivity mass is 0.39, and α uses ⟨√m⟩² = 0.38. Summed over the polar modes, α is 1.38, and with a mean phonon of 104 meV the length √(ħ/2mω) is 9.8 Å. The polaron is bound by 146 meV, and its mass is 0.51.", "Holes, at Γ: the conductivity mass is 1.9, and α uses ⟨√m⟩² = 2.3. Summed over the polar modes, α is 3.36, and with a mean phonon of 104 meV the length √(ħ/2mω) is 4.0 Å. The polaron is bound by 367 meV, and its mass is 5.0. With the band's anisotropy, the coupling adds to the polaron's mass, to first order, as α = 4.51 would in a round band. By direction and band, the masses run from about 0.82 to 10 or more, so one mass stands for them only roughly. So heavy a carrier, with so short a length, may really be a small polaron, which this model doesn't describe. Many carriers would lie further from the edge than the band was followed, so the conductivity mass and the polaron's mass are rough.", "Each band within 0.12 eV of an edge is calculated out to 0.4 Å⁻¹ from it, and interpolated smoothly between the calculated directions. The conductivity mass is from the carriers' mean squared speed in those bands, by Boltzmann's weights. Their kT is set to two fifths of the phonons' energy, so that a parabolic band's current would be carried at that energy.", "For the coupling and the range of masses, a band is taken as a parabola in each direction, which understates α and the polaron's mass where it flattens further out. Where it doesn't reach the phonons' energy, the parabola is fitted where it comes nearest to that, and is rough. In the coupling, a split-off band counts by its Boltzmann factor at 300 K, or is left out if it's over 0.04 eV away and flat in some direction. A polaron's mass is the conductivity mass times the factor that Feynman's whole solution gives for the ellipsoid that best fits its band."]}, "run_times": {"this_property": ["r²SCAN DFPT Γ-point phonons, permittivity and Born charges with their ground state (28 atoms, 36 k-points, further k-points of its own for the field's response): 41 s on 16 vCPUs (AMD EPYC).", "r²SCAN single point with band energies (28 atoms, 36 k-points, bands at 56 k-points): 5 s on 16 vCPUs (AMD EPYC).", "r²SCAN single point with band energies (28 atoms, 36 k-points, bands at 169 k-points): 70 s on 4 vCPUs (Intel Xeon).", "Together these used 17 vCPU-minutes."]}}